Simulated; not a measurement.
{"formula": "Sr2Ag2In", "space_group": "P4/mbm", "property": "electric field gradients and quadrupole couplings", "method": {"name": "r²SCAN", "program": "dft", "known_error": "In our tests on 74 crystals, 83 quadrupole couplings of various elements lay typically 10% from the measured ones, and within 25% four times in five, though small ones can be far off."}, "notes": ["The gradients are for atoms at rest. Vzz is the tensor's principal value of largest size. A coupling is the size of eQVzz/h, for the isotope's tabulated quadrupole moment Q (Stone, IAEA, INDC(NDS)-0833, 2021).", "Spin–orbit coupling is left out, which can move the gradients at and beside In. In our tests it moved some heavy elements' by next to nothing, and Bi's in Bi₂Se₃ by over half."], "caution": "Some of these results are doubtful; see the notes after them.", "structure": {"cell": {"a": 8.163, "c": 4.327}, "sites": [["Sr", "4g", 0.1819, 0.6819, 0], ["Ag", "4h", 0.3798, 0.8798, 0.5], ["In", "2b", 0, 0, 0.5]], "relaxed_in": "r²SCAN", "starting_structure": "a calculated one from the Alexandria database"}, "values": {"sites": {"Sr": {"Vzz_1e21_V_per_m2": -1.51, "asymmetry": 0.6, "isotope": "87Sr", "quadrupole_coupling_size_MHz": 11.1, "highest_NQR_line_MHz": 1.8}, "Ag": {"Vzz_1e21_V_per_m2": 9.44, "asymmetry": 0.41}, "In": {"Vzz_1e21_V_per_m2": 6.71, "asymmetry": 0.0, "Vzz_axis": "along c", "isotope": "115In", "quadrupole_coupling_size_MHz": 125, "highest_NQR_line_MHz": 20.9}}}, "ground_state": {"method": "r²SCAN", "program": "dft", "energy_above_hull_meV_per_atom": 53, "magnetic_order": "none"}, "notes_on_the_results": {"notes": ["By Löwdin's projections, In's p orbital along the axis of Vzz holds 0.69 electrons, and the two across it 0.84 each on average. These counts move charge from anions to cations, so they compare only between sites with like neighbours, and to about 0.03 electron. In our tests an imbalance of under 0.2 electron followed the gradient poorly.", "At Sr and Ag, a coarser mesh of k-points may change the gradient by up to a quarter, or by 0.04 × 10²¹ V/m² where it is small.", "The remaining notes are on the crystal's structure and ground state.", "Another structure of this formula, one built by analogy with a form of Li₂Sr₂In, in space group C2/c, lies 52 meV per atom below the crystal."]}, "run_times": {"this_property": ["r²SCAN single point with electric field gradients, 2 runs (10 atoms): 18 s (1,274 k-points) and 18 s (648 k-points) on 16 vCPUs (Intel Xeon).", "r²SCAN single point (10 atoms, 300 k-points): 21 s on 4 vCPUs (AMD EPYC).", "Together these used 11 vCPU-minutes."]}}